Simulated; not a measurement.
{"formula": "Ca2Ir3PdGa4", "space_group": "P-4m2", "property": "plasma frequency and Fermi velocity", "method": {"name": "r²SCAN", "program": "The DFT code and BoltzTraP2 26.3.1", "known_error": "In our tests on 28 metals, its plasma frequencies missed the measured ones by 13% in the median and were mostly too high, most of all in the magnets Fe and FeSn, at 1.7 and 2.6 times the measured."}, "notes": ["BoltzTraP2 interpolated the bands from 126 irreducible k-points. The sums over the Fermi surface are at 300 K, without spin–orbit coupling. The plasma frequency is Drude's, unscreened. All electrons are taken to have one mean free path λ, which isn't calculated. Correlations that make electrons heavier are left out."], "values": {"plasma_frequency_eV": 4.05, "rms_fermi_velocity_1e5_m_per_s": 5.76, "resistivity_times_mean_free_path_1e-16_ohm_m2": 17.9, "lowest_plasma_frequency_eV": 3.41, "highest_plasma_frequency_eV": 4.33, "resistivity_times_mean_free_path_along_best_axis_1e-16_ohm_m2": 15.5, "resistivity_times_mean_free_path_along_worst_axis_1e-16_ohm_m2": 26.1}, "structure": {"cell": {"a": 4.209, "c": 10.284}, "sites": [["Ca", "2g", 0, 0.5, 0.2488], ["Ir", "1a", 0, 0, 0], ["Ir", "2g", 0, 0.5, 0.6318], ["Pd", "1b", 0.5, 0.5, 0], ["Ga", "1c", 0.5, 0.5, 0.5], ["Ga", "1d", 0, 0, 0.5], ["Ga", "2g", 0, 0.5, 0.8704]], "relaxed_in": "r²SCAN", "starting_structure": "a calculated one from the Alexandria database"}, "ground_state": {"method": "r²SCAN", "program": "dft", "energy_above_hull_meV_per_atom": 0, "magnetic_order": "none"}, "notes_on_the_results": {"notes": ["The plasma frequency is 4.33 eV in the ab plane and 3.41 along c, with a root mean square of 4.05. On their own k-mesh, these sums have 0.34 states per eV and atom at the Fermi level.", "The resistivity times λ is 15.5 × 10⁻¹⁶ Ω m² in the ab plane and 26.1 along c, with a harmonic mean of 17.9."]}, "run_times": {"this_property": ["r²SCAN single point with band energies (10 atoms, 256 k-points, bands at 50 k-points): 32 s on 4 vCPUs (AMD EPYC).", "r²SCAN single point with band energies, 2 runs (10 atoms, 256 k-points): 20 s (bands at 126 k-points) and 28 s (bands at 320 k-points) on 16 vCPUs (AMD EPYC).", "BoltzTraP2, band interpolation and Boltzmann transport, 2 runs (10 atoms, 10 bands): 5 s (50 irreducible k-points) and 5 s (126 irreducible k-points) on 4 vCPUs (AMD EPYC).", "Together these used 16 vCPU-minutes."]}}